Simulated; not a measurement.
{"formula": "LiZnNbO4", "space_group": "P4_322", "property": "the electronic and static permittivities, Born charges and optical vibrations at Γ", "method": {"name": "the dielectric response, starting from the crystal as relaxed in revPBE", "program": "our DFT code", "run_in": "revPBE", "as_run": ["Our DFT code calculated the response to a field and the vibrations at Γ by perturbation theory in revPBE, for the relaxed crystal."], "by_quantity": ["birefringence: revPBE, of the electrons alone, at long wavelengths; in size", "refractive index: revPBE, of the electrons alone, at long wavelengths"], "in_general": "Perturbation theory gives the electronic permittivity and, except in most magnets, the Born charges. Where it can't take the ground state's functional, another stands in. Harmonic vibrations give the ions' part. Against measurements, r²SCAN's electronic permittivity was typically 5% off (HSE06's 2%), at worst 31% high or 66% low, and the top frequency 3%. Across 120 crystals, r²SCAN's static permittivity was typically 4% off below 20, and 21% above. Our DFT code gives the electrons' response and force constants. A repeat uses VASP. Our own scripts take slopes where runs give only forces or Berry phases, impose symmetry and sum rules, find the modes, and apply Gonze and Lee's formulas."}, "notes": ["Our DFT code calculated the response to a field and the vibrations at Γ by perturbation theory in revPBE, for the relaxed crystal."], "values": {"electronic_permittivity": 4.46, "static_permittivity": 19.5, "refractive_index": 2.111, "birefringence": 0.064, "lowest_optical_vibration_at_Γ_in_cm⁻¹": 78, "highest_vibration_at_Γ_without_the_longitudinal_shift_in_cm⁻¹": 769, "highest_vibration_at_Γ_with_the_longitudinal_shift_in_cm⁻¹": 794}, "structure": {"cell": {"a": 6.187, "c": 8.544}, "sites": [["Li", "4a", 0, 0.2195, 0], ["Zn", "4c", 0.2595, 0.2595, 0.625], ["Nb", "4b", 0.5, 0.2148, 0], ["O", "8d", 0.0199, 0.2663, 0.2551], ["O", "8d", 0.2671, 0.4837, 0.0188]], "relaxed_in": "revPBE", "starting_structure": "a measured one from the Crystallography Open Database"}, "notes_on_the_results": {"notes": ["Electronic permittivity ε∞, with the ions held: 4.37 in the plane of a and b and 4.64 along c, with a mean of 4.46. Well below the gap and above the vibrations, the mean gives a refractive index of 2.111, and the birefringence is 0.064, with the higher index for a field along c.", "Born charges in e, as means over directions: Li +1.09 (principal values +0.82, +0.90 and +1.55), Zn +2.54 (principal values +2.23, +2.55 and +2.83), Nb +5.54 (principal values +4.77, +5.44 and +6.42), O1 −2.16 (principal values −3.72, −1.55 and −1.22), O2 −2.43 (principal values −3.59, −2.48 and −1.21).", "Static permittivity, with the ions free and the cell held: 16.6 in the plane of a and b and 25.3 along c, with a mean of 19.5. Of the 15.1 that the ions add to the mean, 1.97 comes from the vibration at 211 cm⁻¹ (kinetic energy 47% O, 28% Zn and 15% Nb), 1.79 from that at 180 cm⁻¹ (62% O and 35% Zn) and 1.31 from that at 155 cm⁻¹ (56% Zn, 28% O and 14% Nb). The lowest vibration that adds 0.1 or more is at 79 cm⁻¹ (61% Nb, 18% O and 13% Li), and adds 0.76. The polar vibrations' mean frequency, weighted by what each adds and taken over inverse squares, is 182 cm⁻¹.", "Optical vibrations at Γ, without the longitudinal shift, run from 78 to 769 cm⁻¹, and number 81. The lowest one's kinetic energy is 60% Nb and 30% Zn, and the highest one's 94% O. With the field that a long polar wave brings, the highest frequency in any direction is 794 cm⁻¹, and that vibration's kinetic energy is 87% O."]}, "run_times": {"this_calculation": ["Our DFT code, revPBE DFPT Γ-point phonons, permittivity and Born charges with their ground state (28 atoms, 36 k-points, further k-points of its own for the field's response): 70 s on 16 vCPUs (Intel Xeon)."]}}